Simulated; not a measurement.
{"formula": "SrPd", "space_group": "Pnma", "property": "plasma frequency and Fermi velocity", "method": {"name": "r²SCAN", "program": "The DFT code and BoltzTraP2 26.3.1", "known_error": "In our tests on 28 metals, its plasma frequencies missed the measured ones by 13% in the median and were mostly too high, most of all in the magnets Fe and FeSn, at 1.7 and 2.6 times the measured."}, "notes": ["BoltzTraP2 interpolated the bands from 2805 irreducible k-points. The sums over the Fermi surface are at 300 K, without spin–orbit coupling. The plasma frequency is Drude's, unscreened. All electrons are taken to have one mean free path λ, which isn't calculated. Correlations that make electrons heavier are left out."], "caution": "Some of these results are doubtful; see the notes after them.", "structure": {"cell": {"a": 7.993, "b": 4.505, "c": 6.037}, "sites": [["Sr", "4c", 0.1824, 0.25, 0.1308], ["Pd", "4c", 0.0347, 0.25, 0.6244]], "relaxed_in": "r²SCAN", "starting_structure": "a calculated one from the Alexandria database"}, "values": {"plasma_frequency_eV": 1.39, "rms_fermi_velocity_1e5_m_per_s": 3.64, "resistivity_times_mean_free_path_1e-16_ohm_m2": 110, "lowest_plasma_frequency_eV": 1.29, "highest_plasma_frequency_eV": 1.51, "resistivity_times_mean_free_path_along_best_axis_1e-16_ohm_m2": 90.5, "resistivity_times_mean_free_path_along_worst_axis_1e-16_ohm_m2": 159}, "ground_state": {"method": "r²SCAN", "program": "dft", "energy_above_hull_meV_per_atom": 8, "magnetic_order": "none"}, "notes_on_the_results": {"notes": ["The plasma frequency is 1.51 eV along c, 1.37 along a and 1.29 along b, with a root mean square of 1.39. On their own k-mesh, these sums have 0.15 states per eV and atom at the Fermi level.", "The resistivity times λ is 90.5 × 10⁻¹⁶ Ω m² along b, 102 along c and 159 along a, with a harmonic mean of 110.", "In this method it has few carriers, whose number rests on a slight overlap of the bands, so these figures are only rough.", "The remaining notes are on the crystal's structure and ground state.", "The crystal lies 8 meV per atom above another structure of this formula, one from the Materials Project in space group Cmcm."]}, "run_times": {"this_property": ["r²SCAN single point with band energies (8 atoms, 210 k-points, bands at 72 k-points): 16 s on 4 vCPUs (AMD EPYC).", "r²SCAN single point with band energies, 9 runs (8 atoms, 210 k-points): from 8 s (bands at 180 k-points) to 27 s (bands at 1,403 k-points) on 16 vCPUs (AMD EPYC), summing to 2.5 min.", "BoltzTraP2, band interpolation and Boltzmann transport, 5 runs (8 atoms, 4 bands): from 4 s (72 irreducible k-points) to 50 s (2,805 irreducible k-points) on 4 vCPUs (AMD EPYC), summing to 73 s.", "Together these used 46 vCPU-minutes."]}}